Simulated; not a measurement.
{"formula": "SrCaSn2P2", "space_group": "P4mm", "property": "electric field gradients and quadrupole couplings", "method": {"name": "r²SCAN+rVV10", "program": "dft", "known_error": "In our tests on 74 crystals, 83 quadrupole couplings of various elements lay typically 10% from the measured ones, and within 25% four times in five, though small ones can be far off."}, "notes": ["The gradients are for atoms at rest. Vzz is the tensor's principal value of largest size. A coupling is the size of eQVzz/h, for the isotope's tabulated quadrupole moment Q (Stone, IAEA, INDC(NDS)-0833, 2021). A site's number counts its element's sites in the structure's order.", "Spin–orbit coupling is left out, which can move the gradients at and beside Sn. In our tests it moved some heavy elements' by next to nothing, and Bi's in Bi₂Se₃ by over half."], "structure": {"cell": {"a": 4.266, "c": 8.847}, "sites": [["Sr", "1a", 0, 0, 0], ["Ca", "1b", 0.5, 0.5, 0.3262], ["Sn", "1a", 0, 0, 0.616], ["Sn", "1b", 0.5, 0.5, 0.7175], ["P", "1a", 0, 0, 0.3393], ["P", "1b", 0.5, 0.5, 0.9965]], "relaxed_in": "r²SCAN+rVV10", "starting_structure": "a calculated one from the Open Quantum Materials Database"}, "values": {"sites": {"Sr": {"Vzz_1e21_V_per_m2": 8.73, "asymmetry": 0.0, "isotope": "87Sr", "quadrupole_coupling_size_MHz": 64.4, "highest_NQR_line_MHz": 10.7}, "Ca": {"Vzz_1e21_V_per_m2": 2.99, "asymmetry": 0.0, "Vzz_axis": "along c (towards a neighbouring P)", "isotope": "43Ca", "quadrupole_coupling_size_MHz": 2.95, "highest_NQR_line_MHz": 0.632}, "Sn1": {"Vzz_1e21_V_per_m2": -19.2, "asymmetry": 0.0}, "Sn2": {"Vzz_1e21_V_per_m2": -15.5, "asymmetry": 0.0}, "P1": {"Vzz_1e21_V_per_m2": 6.59, "asymmetry": 0.0}, "P2": {"Vzz_1e21_V_per_m2": 8.33, "asymmetry": 0.0}}}, "ground_state": {"method": "r²SCAN+rVV10", "program": "dft", "energy_above_hull_meV_per_atom": 13, "magnetic_order": "none"}, "notes_on_the_results": {"notes": ["At Sr, Sn1, Sn2, P1 and P2, a coarser mesh of k-points may change the gradient by up to a quarter, or by 0.04 × 10²¹ V/m² where it is small."]}, "run_times": {"this_property": ["r²SCAN+rVV10 single point with electric field gradients (6 atoms, 2,400 k-points): 12 s on 16 vCPUs (AMD EPYC).", "r²SCAN+rVV10 single point with electric field gradients (6 atoms, 1,152 k-points): 21 s on 4 vCPUs (AMD EPYC).", "Together these used 4.6 vCPU-minutes."]}}